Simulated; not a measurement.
{"formula": "Ag7Zn5In", "space_group": "Imm2", "property": "plasma frequency and Fermi velocity", "method": {"name": "r²SCAN", "program": "The DFT code and BoltzTraP2 26.3.1", "known_error": "In our tests on 28 metals, its plasma frequencies missed the measured ones by 13% in the median and were mostly too high, most of all in the magnets Fe and FeSn, at 1.7 and 2.6 times the measured."}, "notes": ["BoltzTraP2 interpolated the bands from 2823 irreducible k-points. The sums over the Fermi surface are at 300 K, without spin–orbit coupling. The plasma frequency is Drude's, unscreened. All electrons are taken to have one mean free path λ, which isn't calculated. Correlations that make electrons heavier are left out."], "values": {"plasma_frequency_eV": 5.8, "rms_fermi_velocity_1e5_m_per_s": 9.25, "resistivity_times_mean_free_path_1e-16_ohm_m2": 14.0, "lowest_plasma_frequency_eV": 5.62, "highest_plasma_frequency_eV": 6.1, "resistivity_times_mean_free_path_along_best_axis_1e-16_ohm_m2": 12.9, "resistivity_times_mean_free_path_along_worst_axis_1e-16_ohm_m2": 14.6}, "structure": {"cell": {"a": 5.169, "b": 9.063, "c": 9.317}, "sites": [["Ag", "2a", 0, 0, 0], ["Ag", "2a", 0, 0, 0.2975], ["Ag", "2b", 0, 0.5, 0.3753], ["Ag", "4d", 0, 0.3034, 0.1431], ["Ag", "4d", 0, 0.3437, 0.648], ["Zn", "2b", 0, 0.5, 0.9123], ["Zn", "8e", 0.2493, 0.2461, 0.3965], ["In", "2a", 0, 0, 0.6433]], "relaxed_in": "r²SCAN", "starting_structure": "a calculated one from the Alexandria database"}, "ground_state": {"method": "r²SCAN", "program": "dft", "energy_above_hull_meV_per_atom": 41, "magnetic_order": "none"}, "notes_on_the_results": {"notes": ["The plasma frequency is 6.10 eV along b, 5.68 along c and 5.62 along a, with a root mean square of 5.80. On their own k-mesh, these sums have 0.25 states per eV and atom at the Fermi level.", "The resistivity times λ is 12.9 × 10⁻¹⁶ Ω m² along b, 14.6 along c and 14.6 along a, with a harmonic mean of 14.0."]}, "run_times": {"this_property": ["r²SCAN single point with band energies, 13 runs (13 atoms, 256 k-points): from 22 s (bands at 72 k-points) to 70 s (bands at 320 k-points) on 16 vCPUs, summing to 10 min.", "BoltzTraP2, band interpolation and Boltzmann transport, 5 runs (13 atoms): from 9 s (6 bands, 72 irreducible k-points) to 50 s (7 bands, 2,823 irreducible k-points) on 4 vCPUs (Intel Xeon), summing to 97 s.", "Together these used 2.8 vCPU-hours."]}}